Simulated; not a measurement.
{"material": "amorphous SiO₂/largely crystalline HfO₂ with an oxide layer of 50% Lu and 50% Nd", "family": "dipole layers between amorphous silica and largely crystalline hafnia", "design": {"dopant": "Lu", "codopant": "Nd", "share": 50}, "added_cations_1e14_per_cm2": {"Lu": 3.63, "Nd": 3.63}, "method": "Learned potentials made this structure. NEP89 quenched the two films, and PET-MAD relaxed them, and then, with every mass set to 25 u, melted the middle of the stack at 5000 K, held it at 3200 K for 4.5 ps, cooled it to 1400 K in 9 ps and then to 100 K, and relaxed it. r²SCAN in our DFT code at 500 eV (PAW, Γ point, dipole correction) then relaxed it for up to 12 steps, towards 0.12 eV/Å. Atoms tagged 0 stayed where the potentials put them, and those tagged 2 moved as one body. The undoped stacks' and crystalline oxides' values were calculated beforehand in our DFT code, with the same PAW files. A threshold shift is the vacuum step of a blank, which is the same stack with a layer of HfO₂, less this stack's. The learned potential is poor for open 4f shells, so it melted La in place of Nd, and only the DFT relaxation tells the two apart. There Nd is trivalent, with its 4f electrons held in the core, so their levels are left out of the gap.", "check_against_measurements": "This method missed its check: for six elements, differences between mean shifts were 0.32 V off, where 0.25 was allowed and predicting no change gives 0.44. That supports a large change's direction, and not its size. The other quantities are unchecked. No measured shift was compared for Lu. No measured shift was compared for Nd.", "limits": "There is no silicon channel, gate metal or fixed charge, and the layer was put at the interface by hand. The potentials have no explicit long-range electrostatics. PET-MAD's energies favour large dipoles more than r²SCAN's do, so it probably exaggerates differences between layers. The slab's free faces can set its gap. The melt's height is fixed by an assumed volume for each oxide, which the added thickness mostly repeats.", "note": "This is one small glass. Its step scatters from glass to glass by 0.6 to 1.2 V, depending on the layer, so only the mean of many is a prediction. A state's shares are as our DFT code divides it among the atoms, and another division would give other shares.", "caution": "Some of these results are doubtful; see the notes after them.", "zero_of_the_shifts": "The blank only adds HfO₂ to HfO₂, which should shift nothing, yet its vacuum step lies 0.26 ± 0.05 V from that of the stack with no layer, for an unknown cause. So the zero of these shifts is unsure by about that much, and those from the blank were mostly more negative than the measured ones.", "threshold_shift_of_all_cells_V": {"mean": -0.295, "standard_error": 0.064, "cells": 128, "mean_from_the_stack_with_no_layer": -0.03}, "r2SCAN": {"vacuum_step_hafnia_less_silica_eV": -1.244, "slab_gap_eV": 3.956, "highest_filled_state_shares": {"O": 0.89, "Si": 0.03, "Hf": 0.0, "Nd": 0.0, "Lu": 0.08}, "lowest_empty_state_shares": {"O": 0.47, "Si": 0.0, "Hf": 0.51, "Nd": 0.01, "Lu": 0.0}, "threshold_shift_V": -0.305, "largest_force_left_eV_per_angstrom": 0.095, "dopants": {"Lu": {"effective_coordination_number": 4.96, "oxygen_bond_angstrom": 2.195, "share_of_its_oxygens_on_Si": 0.42, "share_of_its_oxygens_on_Hf": 0.58}, "Nd": {"effective_coordination_number": 5.06, "oxygen_bond_angstrom": 2.386, "share_of_its_oxygens_on_Si": 0.33, "share_of_its_oxygens_on_Hf": 0.56}}, "Si_O_Si_bridges": 40, "oxygens_on_one_Si": 16, "O_O_bonds": 0}, "structure_from_the_learned_potentials": {"cell_angstrom": [10.5, 10.5, 29.0], "elements": "O O Si O O O O O O O Si O O O Si Si O O Si Si O O Si Si O O Si O Si Si O Si Si Si Si Si O Si Si O Si O Si O O O O O Si O O O O O O Si O O O O O O O Si O O Si O O O O O Hf O O Hf O O O O O Hf Hf Hf O Hf O O O O Hf O O O Hf O O Hf Hf O O O O O O O Hf O O O Hf Hf Hf O O O O O O O O Hf O O O Hf Hf Hf O Hf O Hf O O Hf O O O O Hf Hf Hf O O Nd Lu O Lu Lu O O O Lu O Nd O O O O O Nd Nd O O", "tags": "01011101001011010000100101111100011100000000010100001111011111011111100021121221221111222221221111221121121221112112212122112112122221121122122111111111111111111111", "positions_angstrom": [[8.918, 8.432, 8.224], [3.709, 10.45, 12.41], [9.775, 1.052, 6.99], [7.828, 10.1, 9.952], [9.808, 8.607, 10.736], [5.575, 0.693, 10.886], [4.837, 8.443, 7.822], [4.359, 4.229, 11.612], [6.283, 1.078, 8.438], [0.777, 1.049, 6.403], [6.061, 7.284, 10.949], [5.702, 6.305, 5.394], [9.243, 10.15, 12.935], [5.096, 6.62, 9.832], [7.134, 6.383, 6.266], [10.363, 9.698, 11.825], [3.78, 4.45, 5.139], [2.109, 9.531, 5.278], [1.842, 8.138, 6.12], [5.511, 2.351, 7.792], [5.404, 8.673, 11.453], [2.535, 3.349, 7.093], [4.111, 5.93, 5.79], [8.648, 3.481, 10.308], [6.579, 3.515, 7.57], [1.076, 9.054, 12.628], [0.356, 1.562, 9.83], [2.83, 6.534, 11.233], [10.355, 2.982, 17.126], [8.533, 8.657, 9.756], [4.159, 5.885, 7.413], [8.142, 3.76, 7.292], [2.794, 3.078, 8.662], [7.044, 5.965, 13.612], [1.443, 4.085, 13.833], [9.804, 6.411, 14.909], [8.94, 2.442, 6.691], [2.239, 0.499, 5.976], [9.228, 8.556, 6.634], [8.087, 7.658, 5.864], [5.133, 6.892, 8.257], [8.111, 5.044, 6.266], [3.501, 2.99, 5.828], [4.367, 2.756, 8.861], [4.866, 2.257, 6.318], [0.078, 7.816, 14.952], [2.849, 6.98, 5.471], [2.522, 4.333, 9.675], [3.508, 9.333, 8.152], [3.264, 0.193, 7.258], [6.653, 6.576, 7.808], [2.259, 8.384, 7.689], [7.491, 7.559, 10.271], [8.552, 6.609, 13.782], [2.812, 4.204, 14.783], [4.481, 9.978, 11.108], [0.204, 7.961, 6.176], [10.129, 2.85, 10.489], [7.517, 2.214, 10.442], [1.824, 4.599, 12.337], [3.622, 9.734, 9.729], [9.007, 6.003, 16.262], [8.663, 4.085, 8.803], [6.851, 0.839, 9.912], [0.446, 0.466, 10.987], [8.022, 4.362, 11.442], [2.985, 4.934, 11.144], [1.809, 1.906, 9.207], [0.393, 5.349, 14.24], [9.102, 10.183, 6.381], [2.8, 1.732, 5.046], [9.939, 0.973, 8.61], [10.37, 7.918, 23.528], [5.106, 10.459, 20.18], [8.529, 10.272, 20.211], [6.87, 2.67, 23.53], [1.606, 5.02, 20.237], [1.623, 3.964, 23.902], [3.37, 1.195, 22.141], [2.9, 7.296, 19.053], [10.368, 9.17, 21.944], [3.37, 2.669, 23.528], [5.112, 0.922, 18.151], [6.906, 9.255, 19.802], [0.823, 2.639, 13.874], [4.923, 6.271, 18.614], [8.62, 1.525, 23.954], [3.37, 6.446, 22.142], [6.871, 6.445, 22.142], [8.618, 9.214, 23.902], [8.62, 5.333, 22.429], [8.742, 5.172, 20.096], [10.371, 6.448, 22.138], [1.619, 1.523, 23.952], [4.323, 0.548, 14.224], [3.364, 4.697, 18.244], [1.86, 10.188, 20.245], [8.766, 6.344, 18.237], [3.37, 7.919, 23.529], [5.12, 1.523, 23.954], [0.053, 7.199, 18.369], [6.941, 4.384, 13.863], [10.369, 1.196, 22.142], [3.13, 7.395, 14.265], [4.63, 1.708, 16.24], [5.121, 6.773, 23.954], [3.412, 3.325, 16.594], [6.869, 9.169, 21.946], [10.369, 3.92, 21.948], [6.334, 6.311, 12.19], [1.549, 5.985, 18.332], [4.249, 6.169, 15.318], [6.871, 7.918, 23.529], [8.395, 2.616, 20.167], [8.016, 8.13, 18.501], [5.116, 3.964, 23.903], [8.616, 3.965, 23.904], [3.487, 10.037, 18.061], [6.87, 1.196, 22.142], [9.26, 2.874, 15.995], [8.622, 6.773, 23.954], [5.12, 0.083, 22.429], [6.761, 10.361, 18.065], [1.42, 2.665, 16.756], [3.37, 3.919, 21.944], [3.091, 3.616, 19.963], [6.94, 3.902, 19.787], [1.619, 0.083, 22.427], [5.025, 4.794, 20.265], [5.12, 5.333, 22.43], [5.119, 9.213, 23.902], [8.618, 0.084, 22.429], [6.87, 3.918, 21.946], [4.637, 7.22, 16.91], [3.46, 9.047, 19.854], [1.618, 9.214, 23.9], [10.395, 4.371, 18.074], [8.632, 10.475, 15.849], [3.37, 9.168, 21.945], [10.37, 2.669, 23.53], [10.135, 3.395, 19.98], [1.619, 5.334, 22.43], [1.619, 6.773, 23.954], [6.179, 2.636, 18.439], [7.63, 9.096, 14.466], [1.664, 0.901, 18.536], [2.212, 6.199, 16.511], [1.665, 7.092, 12.858], [6.148, 3.35, 12.081], [5.538, 9.73, 14.811], [1.448, 2.46, 20.096], [5.327, 7.815, 19.785], [9.073, 10.286, 17.942], [5.729, 2.003, 13.736], [6.836, 2.918, 15.646], [2.532, 0.127, 15.063], [6.802, 5.458, 18.376], [10.062, 1.859, 18.318], [5.027, 4.424, 16.15], [3.483, 2.196, 18.544], [0.235, 0.654, 14.686], [2.175, 8.616, 16.241], [0.588, 10.092, 17.207], [6.114, 6.755, 14.675]]}, "structure_after_r2SCAN": {"cell_angstrom": [10.5, 10.5, 29.0], "elements": "O O Si O O O O O O O Si O O O Si Si O O Si Si O O Si Si O O Si O Si Si O Si Si Si Si Si O Si Si O Si O Si O O O O O Si O O O O O O Si O O O O O O O Si O O Si O O O O O Hf O O Hf O O O O O Hf Hf Hf O Hf O O O O Hf O O O Hf O O Hf Hf O O O O O O O Hf O O O Hf Hf Hf O O O O O O O O Hf O O O Hf Hf Hf O Hf O Hf O O Hf O O O O Hf Hf Hf O O Nd Lu O Lu Lu O O O Lu O Nd O O O O O Nd Nd O O", "tags": "01011101001011010000100101111100011100000000010100001111011111011111100021121221221111222221221111221121121221112112212122112112122221121122122111111111111111111111", "positions_angstrom": [[8.918, 8.432, 8.224], [3.637, 10.468, 12.338], [9.775, 1.052, 6.99], [7.835, 10.089, 9.954], [9.795, 8.567, 10.738], [5.583, 0.677, 10.883], [4.837, 8.443, 7.822], [4.299, 4.191, 11.63], [6.283, 1.078, 8.438], [0.777, 1.049, 6.403], [6.024, 7.272, 10.946], [5.702, 6.305, 5.394], [9.185, 10.148, 12.881], [5.064, 6.611, 9.828], [7.134, 6.383, 6.266], [10.337, 9.686, 11.808], [3.78, 4.45, 5.139], [2.109, 9.531, 5.278], [1.842, 8.138, 6.12], [5.511, 2.351, 7.792], [5.377, 8.666, 11.451], [2.535, 3.349, 7.093], [4.111, 5.93, 5.79], [8.65, 3.475, 10.308], [6.579, 3.515, 7.57], [1.012, 9.052, 12.674], [0.359, 1.555, 9.828], [2.774, 6.488, 11.249], [10.184, 2.806, 17.033], [8.519, 8.637, 9.755], [4.159, 5.885, 7.413], [8.142, 3.76, 7.292], [2.794, 3.078, 8.662], [6.937, 5.927, 13.623], [1.283, 3.975, 13.755], [9.712, 6.336, 14.865], [8.94, 2.442, 6.691], [2.239, 0.499, 5.976], [9.228, 8.556, 6.634], [8.087, 7.658, 5.864], [5.133, 6.892, 8.257], [8.111, 5.044, 6.266], [3.501, 2.99, 5.828], [4.367, 2.756, 8.861], [4.866, 2.257, 6.318], [0.012, 7.723, 14.921], [2.849, 6.98, 5.471], [2.504, 4.338, 9.652], [3.508, 9.333, 8.152], [3.264, 0.193, 7.258], [6.653, 6.576, 7.808], [2.259, 8.384, 7.689], [7.458, 7.556, 10.273], [8.433, 6.621, 13.779], [2.632, 4.073, 14.733], [4.468, 9.977, 11.088], [0.204, 7.961, 6.176], [10.129, 2.84, 10.491], [7.53, 2.198, 10.429], [1.735, 4.506, 12.282], [3.612, 9.733, 9.718], [8.926, 5.875, 16.2], [8.663, 4.085, 8.803], [6.857, 0.828, 9.907], [0.442, 0.429, 10.96], [8.001, 4.359, 11.429], [2.928, 4.89, 11.147], [1.816, 1.9, 9.214], [0.247, 5.261, 14.145], [9.102, 10.183, 6.381], [2.8, 1.732, 5.046], [9.939, 0.973, 8.61], [10.207, 7.673, 23.423], [4.948, 10.263, 20.069], [8.368, 10.052, 20.123], [6.706, 2.425, 23.426], [1.436, 4.799, 20.144], [1.46, 3.718, 23.797], [3.207, 0.95, 22.036], [2.762, 7.067, 19.025], [10.205, 8.924, 21.84], [3.207, 2.424, 23.424], [4.968, 0.722, 18.03], [6.748, 9.06, 19.689], [0.642, 2.538, 13.786], [4.764, 6.074, 18.521], [8.457, 1.279, 23.85], [3.207, 6.2, 22.038], [6.708, 6.2, 22.037], [8.455, 8.968, 23.798], [8.457, 5.087, 22.325], [8.579, 4.955, 20.002], [10.208, 6.202, 22.034], [1.456, 1.277, 23.848], [4.239, 0.478, 14.172], [3.167, 4.498, 18.133], [1.708, 9.965, 20.134], [8.612, 6.161, 18.171], [3.207, 7.674, 23.425], [4.956, 1.278, 23.849], [-0.122, 7.009, 18.403], [6.862, 4.348, 13.866], [10.206, 0.951, 22.037], [3.003, 7.316, 14.224], [4.52, 1.567, 16.143], [4.957, 6.528, 23.85], [3.25, 3.156, 16.497], [6.706, 8.923, 21.841], [10.206, 3.675, 21.843], [6.28, 6.293, 12.183], [1.384, 5.82, 18.252], [4.107, 6.062, 15.256], [6.708, 7.672, 23.424], [8.237, 2.414, 20.069], [7.85, 7.938, 18.394], [4.953, 3.718, 23.798], [8.453, 3.72, 23.8], [3.34, 9.822, 17.942], [6.707, 0.95, 22.038], [9.047, 2.729, 15.94], [8.459, 6.527, 23.85], [4.957, -0.163, 22.325], [6.62, 10.179, 17.961], [1.243, 2.472, 16.637], [3.206, 3.674, 21.84], [2.92, 3.418, 19.856], [6.789, 3.694, 19.676], [1.456, -0.162, 22.322], [4.858, 4.568, 20.153], [4.956, 5.088, 22.325], [4.956, 8.968, 23.798], [8.455, -0.161, 22.325], [6.706, 3.673, 21.842], [4.46, 7.092, 16.863], [3.319, 8.84, 19.75], [1.455, 8.968, 23.796], [10.25, 4.185, 17.983], [8.528, 10.314, 15.747], [3.207, 8.922, 21.84], [10.207, 2.424, 23.426], [9.983, 3.184, 19.874], [1.456, 5.088, 22.325], [1.456, 6.527, 23.85], [6.047, 2.445, 18.298], [7.576, 9.034, 14.273], [1.527, 0.701, 18.433], [2.056, 6.109, 16.455], [1.531, 7.037, 12.817], [6.116, 3.312, 12.062], [5.496, 9.672, 14.656], [1.295, 2.245, 19.99], [5.185, 7.607, 19.689], [8.935, 10.071, 17.823], [5.639, 1.964, 13.7], [6.653, 2.843, 15.605], [2.437, 0.012, 15.003], [6.65, 5.256, 18.272], [9.905, 1.663, 18.212], [4.849, 4.302, 16.092], [3.345, 1.996, 18.441], [0.152, 0.54, 14.676], [2.076, 8.497, 16.157], [0.454, 9.935, 17.054], [5.983, 6.699, 14.669]]}, "notes_on_the_results": {"known_limit": "Where our DFT code holds a lanthanide's 4f shell in the core, it uses pslibrary's PAW files with an added f projector. That projector was set by agreement with VASP, so a repeat in VASP isn't wholly independent. "}, "run_times": ["melt and quench of 2 cells with the learned potential PET-MAD, 64 runs (164 atoms): 2,451 to 6,297 s each on 4 vCPUs (AMD EPYC, Intel Xeon).", "r²SCAN relaxation in our DFT code, 128 runs (164 atoms): 128 to 1,250 s each on 16 vCPUs (AMD EPYC, Intel Xeon).", "HSE06 single point in our DFT code, 4 runs (164 atoms): 422 to 1,020 s each on 16 vCPUs (AMD EPYC, Intel Xeon)."]}